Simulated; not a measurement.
{"material": "amorphous SiO₂/largely crystalline HfO₂ with an oxide layer of 75% Ta and 25% Y", "family": "dipole layers between amorphous silica and largely crystalline hafnia", "design": {"dopant": "Ta", "codopant": "Y", "share": 25}, "added_cations_1e14_per_cm2": {"Ta": 5.44, "Y": 1.81}, "method": "Learned potentials made this structure. NEP89 quenched the two films, and PET-MAD relaxed them, and then, with every mass set to 25 u, melted the middle of the stack at 5000 K, held it at 3200 K for 4.5 ps, cooled it to 1400 K in 9 ps and then to 100 K, and relaxed it. r²SCAN at 500 eV (PAW, Γ point, dipole correction) then relaxed it for up to 12 steps, towards 0.12 eV/Å. Atoms tagged 0 stayed where the potentials put them, and those tagged 2 moved as one body. The undoped stacks' and crystalline oxides' values were calculated beforehand in the DFT code, with the same PAW files. A threshold shift is the vacuum step of a blank, which is the same stack with a layer of HfO₂, less this stack's.", "check_against_measurements": "This method missed its check: for six elements, differences between mean shifts were 0.32 V off, where 0.25 was allowed and predicting no change gives 0.44. That supports a large change's direction, and not its size. The other quantities are unchecked. Measured with Y alone, in other stacks: −0.14 V for 0.1 nm of its oxide, and −0.22 V for 0.7 nm (Zheng et al., IEEE Transactions on Electron Devices, 2022).", "limits": "There is no silicon channel, gate metal or fixed charge, and the layer was put at the interface by hand. The potentials have no explicit long-range electrostatics. PET-MAD's energies favour large dipoles more than r²SCAN's do, so it probably exaggerates differences between layers. The slab's free faces can set its gap. The melt's height is fixed by an assumed volume for each oxide, which the added thickness mostly repeats.", "note": "This is one small glass. Its step scatters from glass to glass by 0.6 to 1.2 V, depending on the layer, so only the mean of many is a prediction. A state's shares are as the DFT code divides it among the atoms, and another division would give other shares.", "zero_of_the_shifts": "The blank only adds HfO₂ to HfO₂, which should shift nothing, yet its vacuum step lies 0.26 ± 0.05 V from that of the stack with no layer, for an unknown cause. So the zero of these shifts is unsure by about that much, and those from the blank were mostly more negative than the measured ones. This layer's mean shift is negative from the blank and positive from the stack with no layer, so the calculation doesn't show which way it moves a threshold.", "threshold_shift_of_all_cells_V": {"mean": -0.207, "standard_error": 0.069, "cells": 126, "mean_from_the_stack_with_no_layer": 0.056}, "r2SCAN": {"vacuum_step_hafnia_less_silica_eV": -0.154, "slab_gap_eV": 3.747, "highest_filled_state_shares": {"O": 0.96, "Si": 0.0, "Hf": 0.04, "Y": 0.01, "Ta": 0.0}, "lowest_empty_state_shares": {"O": 0.36, "Si": 0.02, "Hf": 0.06, "Y": 0.02, "Ta": 0.55}, "threshold_shift_V": -0.3, "largest_force_left_eV_per_angstrom": 0.105, "dopants": {"Ta": {"effective_coordination_number": 5.02, "oxygen_bond_angstrom": 1.936, "share_of_its_oxygens_on_Si": 0.39, "share_of_its_oxygens_on_Hf": 0.5}, "Y": {"effective_coordination_number": 4.5, "oxygen_bond_angstrom": 2.262, "share_of_its_oxygens_on_Si": 0.57, "share_of_its_oxygens_on_Hf": 0.29}}, "Si_O_Si_bridges": 41, "oxygens_on_one_Si": 14, "O_O_bonds": 0}, "structure_from_the_learned_potentials": {"cell_angstrom": [10.5, 10.5, 30.0], "elements": "O O Si Si Si O O O Si O O Si O O Si O Si O Si Si O O O O O Si O Si O O O O Si O Si Si O O Si O O O O Si O O O O O O Si O O Si O O O O O O Si O Si O Si Si O O O Si Si O O O O O O O Hf O O Hf O Hf O Hf Hf O Hf O Hf Hf O O Hf O O O Hf O O O O O O Hf O O Hf O O Hf O O Hf O Hf O Hf O Hf Hf Hf O Hf O Hf O O O Hf O O O O O O O O O Hf O O Hf O O O O O Y Ta Ta O O O Ta Ta O O O O Ta Ta O O O Y O O O", "tags": "11100011100110011011101000011110000000100010011110101111001111101011100022111121112122111221121122212221122111211111211112212211121212112211111211111111111111111111111111", "positions_angstrom": [[6.052, 8.669, 10.26], [9.05, 10.208, 11.072], [1.042, 6.526, 11.313], [5.177, 0.056, 6.98], [10.236, 8.836, 7.366], [8.065, 0.122, 8.679], [3.539, 3.247, 12.691], [10.364, 1.273, 9.346], [7.912, 0.554, 11.859], [1.141, 4.42, 7.759], [4.697, 5.555, 5.799], [2.244, 4.148, 13.155], [6.584, 2.5, 16.157], [2.021, 5.082, 5.395], [1.091, 3.98, 6.193], [1.633, 7.929, 11.912], [5.791, 7.393, 11.204], [6.965, 6.523, 6.943], [9.423, 10.465, 9.549], [4.78, 4.883, 9.563], [1.294, 6.345, 9.699], [5.476, 10.496, 8.543], [8.242, 6.618, 9.416], [4.266, 1.364, 6.581], [8.49, 2.088, 6.95], [3.159, 6.142, 5.925], [2.283, 10.496, 5.609], [5.433, 10.166, 10.119], [1.77, 5.289, 12.099], [1.967, 2.494, 10.555], [5.07, 6.338, 10.205], [9.384, 10.019, 6.57], [2.674, 8.983, 6.123], [4.204, 9.258, 6.7], [2.622, 1.268, 6.593], [8.585, 3.684, 6.606], [8.774, 4.814, 7.787], [2.877, 6.382, 7.512], [1.42, 1.649, 9.432], [6.706, 0.15, 6.374], [2.934, 7.616, 5.241], [1.292, 8.655, 6.955], [2.794, 9.979, 13.683], [8.154, 0.487, 7.101], [1.854, 2.555, 6.015], [7.252, 6.941, 11.761], [3.214, 4.639, 9.335], [7.698, 10.344, 13.273], [6.289, 3.162, 12.859], [9.471, 7.399, 7.173], [4.967, 3.851, 12.222], [7.084, 4.106, 6.016], [8.117, 4.587, 11.3], [3.49, 4.198, 15.942], [6.461, 0.55, 11.112], [5.224, 3.76, 10.632], [10.009, 3.853, 5.76], [5.543, 4.683, 8.163], [4.958, 5.395, 12.721], [9.924, 6.49, 11.5], [8.43, 6.159, 10.971], [8.527, 8.214, 14.773], [1.84, 8.678, 13.379], [2.164, 1.002, 8.153], [7.844, 3.46, 12.427], [2.068, 5.464, 8.576], [1.006, 3.293, 13.699], [4.109, 10.304, 10.987], [5.522, 7.57, 15.103], [8.352, 6.4, 7.805], [6.032, 5.204, 6.689], [10.206, 9.215, 8.946], [9.341, 3.313, 23.114], [1.836, 10.174, 22.495], [10.009, 1.718, 21.169], [4.554, 3.968, 17.482], [10.254, 6.012, 18.72], [9.707, 3.395, 19.209], [3.278, 8.574, 22.944], [4.708, 6.697, 19.168], [7.568, 4.49, 21.144], [7.587, 9.289, 19.041], [9.92, 8.657, 24.759], [5.764, 3.6, 21.702], [1.866, 1.579, 24.42], [3.047, 1.537, 22.757], [3.452, 8.61, 19.113], [4.994, 5.683, 21.857], [7.319, 7.787, 16.203], [4.095, 3.356, 22.91], [8.653, 1.394, 22.91], [0.715, 0.101, 20.646], [0.649, 8.625, 19.932], [6.777, 4.73, 23.655], [5.9, 10.4, 21.844], [2.18, 3.347, 19.024], [9.732, 7.007, 22.873], [7.179, 7.72, 24.685], [5.903, 6.594, 23.734], [4.976, 0.26, 15.224], [9.846, 10.148, 22.619], [1.471, 3.529, 22.621], [1.947, 8.625, 24.574], [6.902, 1.909, 22.03], [10.323, 10.305, 16.251], [0.592, 6.9, 24.334], [1.69, 6.789, 22.635], [2.046, 1.794, 20.997], [5.933, 7.276, 20.738], [2.824, 10.348, 19.858], [1.859, 5.004, 24.643], [3.547, 1.769, 19.433], [0.779, 0.894, 18.623], [7.742, 0.009, 15.806], [9.372, 1.634, 18.329], [4.658, 1.412, 21.1], [8.686, 5.217, 22.875], [8.75, 8.377, 17.62], [0.776, 3.405, 20.595], [7.342, 5.794, 16.364], [1.087, 6.775, 20.604], [2.99, 5.15, 22.935], [0.478, 3.362, 24.315], [2.376, 9.293, 17.467], [8.349, 8.517, 23.28], [9.862, 1.397, 24.602], [0.261, 9.202, 17.81], [10.126, 5.209, 21.098], [5.356, 9.175, 19.935], [7.346, 10.31, 23.278], [3.512, 5.043, 19.02], [9.882, 5.188, 24.655], [2.145, 6.744, 18.819], [5.363, 8.365, 22.497], [7.387, 6.868, 22.276], [3.014, 7.962, 21.017], [3.908, 6.74, 23.995], [4.274, 10.498, 23.182], [2.642, 5.223, 16.968], [7.499, 9.189, 21.084], [8.515, 5.157, 19.525], [4.677, 3.647, 20.006], [4.925, 4.982, 15.41], [0.654, 10.247, 24.208], [3.003, 2.679, 15.79], [7.351, 0.846, 18.393], [8.58, 3.857, 13.839], [2.722, 7.531, 14.21], [6.199, 9.15, 17.384], [4.887, 10.104, 13.016], [4.351, 6.565, 14.111], [6.343, 4.224, 16.796], [4.431, 0.984, 17.753], [8.433, 2.083, 11.849], [7.51, 6.974, 19.501], [9.977, 3.086, 14.831], [0.81, 5.919, 17.149], [0.349, 9.138, 13.828], [7.201, 4.104, 18.428], [9.387, 10.207, 19.295], [9.488, 2.453, 16.545], [9.291, 9.975, 14.617], [6.209, 0.582, 16.692], [2.353, 5.101, 20.84], [0.055, 4.759, 15.916], [2.822, 4.968, 14.475], [2.94, 0.506, 16.003], [0.571, 7.571, 16.511], [9.802, 1.336, 14.169], [4.922, 7.877, 12.536]]}, "structure_after_r2SCAN": {"cell_angstrom": [10.5, 10.5, 30.0], "elements": "O O Si Si Si O O O Si O O Si O O Si O Si O Si Si O O O O O Si O Si O O O O Si O Si Si O O Si O O O O Si O O O O O O Si O O Si O O O O O O Si O Si O Si Si O O O Si Si O O O O O O O Hf O O Hf O Hf O Hf Hf O Hf O Hf Hf O O Hf O O O Hf O O O O O O Hf O O Hf O O Hf O O Hf O Hf O Hf O Hf Hf Hf O Hf O Hf O O O Hf O O O O O O O O O Hf O O Hf O O O O O Y Ta Ta O O O Ta Ta O O O O Ta Ta O O O Y O O O", "tags": "11100011100110011011101000011110000000100010011110101111001111101011100022111121112122111221121122212221122111211111211112212211121212112211111211111111111111111111111111", "positions_angstrom": [[5.966, 8.696, 10.319], [8.985, 10.188, 11.069], [0.972, 6.476, 11.265], [5.177, 0.056, 6.98], [10.236, 8.836, 7.366], [8.065, 0.122, 8.679], [3.47, 3.167, 12.614], [10.369, 1.249, 9.379], [7.824, 0.548, 11.816], [1.141, 4.42, 7.759], [4.697, 5.555, 5.799], [2.137, 4.038, 13.042], [6.453, 2.317, 16.058], [2.021, 5.082, 5.395], [1.091, 3.98, 6.193], [1.558, 7.878, 11.856], [5.723, 7.38, 11.213], [6.965, 6.523, 6.943], [9.411, 10.452, 9.562], [4.772, 4.874, 9.554], [1.244, 6.343, 9.655], [5.476, 10.496, 8.543], [8.193, 6.618, 9.407], [4.266, 1.364, 6.581], [8.49, 2.088, 6.95], [3.159, 6.142, 5.925], [2.283, 10.496, 5.609], [5.366, 10.192, 10.113], [1.704, 5.223, 12.012], [1.959, 2.541, 10.519], [5.062, 6.335, 10.17], [9.384, 10.019, 6.57], [2.674, 8.983, 6.123], [4.204, 9.258, 6.7], [2.622, 1.268, 6.593], [8.585, 3.684, 6.606], [8.774, 4.814, 7.787], [2.877, 6.382, 7.512], [1.421, 1.636, 9.44], [6.706, 0.15, 6.374], [2.934, 7.616, 5.241], [1.292, 8.655, 6.955], [2.662, 9.88, 13.642], [8.154, 0.487, 7.101], [1.854, 2.555, 6.015], [7.193, 6.948, 11.758], [3.203, 4.647, 9.342], [7.546, 10.306, 13.204], [6.209, 3.12, 12.839], [9.471, 7.399, 7.173], [4.895, 3.792, 12.176], [7.084, 4.106, 6.016], [8.008, 4.581, 11.285], [3.359, 4.045, 15.837], [6.398, 0.599, 11.04], [5.203, 3.724, 10.593], [10.009, 3.853, 5.76], [5.543, 4.683, 8.163], [4.859, 5.343, 12.644], [9.86, 6.435, 11.472], [8.355, 6.146, 10.964], [8.339, 8.09, 14.608], [1.71, 8.582, 13.346], [2.164, 1.002, 8.153], [7.758, 3.434, 12.396], [2.068, 5.464, 8.576], [0.893, 3.167, 13.536], [4.019, 10.349, 10.941], [5.338, 7.438, 15.096], [8.352, 6.4, 7.805], [6.032, 5.204, 6.689], [10.206, 9.215, 8.946], [9.16, 3.1, 22.997], [1.654, 9.961, 22.378], [9.834, 1.515, 21.057], [4.418, 3.788, 17.346], [10.077, 5.822, 18.603], [9.53, 3.185, 19.089], [3.097, 8.361, 22.827], [4.536, 6.497, 19.054], [7.387, 4.287, 21.015], [7.432, 9.076, 18.95], [9.739, 8.444, 24.642], [5.591, 3.39, 21.594], [1.685, 1.366, 24.303], [2.866, 1.324, 22.64], [3.286, 8.424, 19.007], [4.814, 5.473, 21.745], [7.194, 7.627, 16.084], [3.914, 3.143, 22.793], [8.471, 1.182, 22.792], [0.536, -0.107, 20.546], [0.492, 8.42, 19.819], [6.595, 4.517, 23.538], [5.717, 10.19, 21.744], [2.007, 3.151, 18.898], [9.551, 6.794, 22.756], [6.997, 7.508, 24.568], [5.722, 6.381, 23.617], [4.832, 0.131, 15.15], [9.665, 9.936, 22.502], [1.29, 3.316, 22.504], [1.766, 8.412, 24.457], [6.713, 1.703, 21.93], [10.124, 10.158, 16.194], [0.411, 6.687, 24.217], [1.508, 6.576, 22.518], [1.865, 1.6, 20.879], [5.757, 7.065, 20.626], [2.656, 10.143, 19.767], [1.677, 4.792, 24.526], [3.364, 1.571, 19.344], [0.617, 0.692, 18.527], [7.594, -0.158, 15.734], [9.222, 1.432, 18.194], [4.475, 1.206, 20.998], [8.504, 5.004, 22.758], [8.593, 8.174, 17.51], [0.598, 3.206, 20.474], [7.217, 5.63, 16.209], [0.913, 6.567, 20.494], [2.808, 4.937, 22.818], [0.297, 3.149, 24.198], [2.217, 9.119, 17.359], [8.167, 8.304, 23.163], [9.681, 1.184, 24.485], [0.098, 9.013, 17.713], [9.945, 4.999, 20.984], [5.189, 8.973, 19.831], [7.164, 10.098, 23.161], [3.359, 4.842, 18.905], [9.701, 4.975, 24.538], [1.973, 6.544, 18.695], [5.181, 8.152, 22.38], [7.205, 6.66, 22.159], [2.844, 7.746, 20.9], [3.727, 6.528, 23.878], [4.093, 10.285, 23.065], [2.519, 5.065, 16.862], [7.329, 8.97, 20.982], [8.344, 4.953, 19.405], [4.497, 3.435, 19.892], [4.787, 4.842, 15.296], [0.473, 10.034, 24.091], [2.84, 2.532, 15.662], [7.201, 0.678, 18.307], [8.498, 3.795, 13.808], [2.564, 7.42, 14.172], [6.054, 8.986, 17.294], [4.758, 10.054, 12.976], [4.198, 6.452, 14.062], [6.212, 4.06, 16.656], [4.277, 0.795, 17.668], [8.357, 2.072, 11.796], [7.34, 6.78, 19.384], [9.898, 2.949, 14.733], [0.684, 5.77, 17.062], [0.216, 9.012, 13.785], [7.016, 3.941, 18.307], [9.224, 10.002, 19.186], [9.39, 2.303, 16.436], [9.13, 9.852, 14.54], [6.06, 0.418, 16.64], [2.175, 4.902, 20.711], [-0.014, 4.584, 15.814], [2.688, 4.849, 14.379], [2.79, 0.349, 15.927], [0.417, 7.407, 16.397], [9.686, 1.196, 14.063], [4.802, 7.816, 12.52]]}, "run_times": ["melt and quench of 2 cells with the learned potential PET-MAD, 64 runs (170 atoms): 2,291 to 6,774 s each on 4 vCPUs (AMD EPYC, Intel Xeon).", "r²SCAN relaxation, 128 runs (170 atoms): 118 to 1,296 s each on 16 vCPUs (AMD EPYC, Intel Xeon).", "HSE06 single point, 4 runs (170 atoms): 442 to 1,157 s each on 16 vCPUs (AMD EPYC)."]}